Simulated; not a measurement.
{"formula": "Gd3RuO7", "space_group": "Cmc2_1", "property": "lattice thermal conductivity", "of": {"temperature_K": 600}, "method": {"name": "the phonons' Boltzmann equation with three-phonon, four-phonon and isotope scattering but none by spins, and wave-like tunnelling between branches, on forces from r²SCAN", "program": "The DFT code, phono3py 4.13 and FourPhonon 1.3, with our own scripts for the force constants", "known_error": "In our tests near 300 K, some in PBEsol, crystals that were too anharmonic for this method or had imaginary modes came out at 0.3 to 4 times the measured value."}, "notes": ["The crystal is taken as perfectly ordered, and any mixing of its elements on one kind of site, as in a solid solution, would usually lower the conductivity, and greatly if their masses differ widely.", "Wavevectors q are in the reciprocal axes of the conventional cell.", "The remaining notes are on the crystal's structure and ground state.", "r²SCAN can choose the wrong magnetic order, or give one to a crystal that really has none."], "caution": "Some of these results are doubtful; see the notes after them.", "values": {"conductivity_W_per_m_K": null}, "structure": {"cell": {"a": 10.626, "b": 7.397, "c": 7.38}, "sites": [["Gd", "4a", 0, 0.0333, 0], ["Gd", "8b", 0.2247, 0.2984, 0.2572], ["Ru", "4a", 0, 0.4988, 0.5088], ["O", "4a", 0, 0.416, 0.2586], ["O", "8b", 0.1255, 0.3063, 0.9695], ["O", "8b", 0.1304, 0.3254, 0.5485], ["O", "8b", 0.1327, 0.0243, 0.2569]], "relaxed_in": "r²SCAN", "starting_structure": "a calculated one from the Materials Project"}, "ground_state": {"method": "r²SCAN", "program": "dft", "energy_above_hull_meV_per_atom": 0, "magnetic_order": "ferrimagnetic", "kind_of_order_is_decided_in_this_method": false}, "notes_on_the_results": {"notes": ["The conductivity isn't settled, since at 600 K the calculated widths of its phonons are on average 9.7% of their frequencies, and we trust this perturbation theory only up to 8%. The fitted force constants give no imaginary phonon.", "The solution itself came to 1.35 W/(m K), as a mean over directions. That and the figures below may be far off, and count as no values. In our tests, crystals that were too anharmonic mostly came out at 0.4 to 0.9 times their measured conductivities, but CuI at 4 times. The force constants were fitted to the forces in 70 randomly displaced supercells, with Born charges found by perturbation theory with PBEsol+U, on the crystal as relaxed in that.", "By direction, the solution came to 1.25 W/(m K) along a, 1.02 along b and 1.79 along c.", "The forces are those of the ferrimagnetic state that was calculated, at 0 K. Its spins then have less symmetry than the crystal, so the fit averages the force constants over their domains, and misses the harmonic forces by 0.3%. Heat that the spins carry is left out, and so is their scattering of phonons. That scattering would lower the lattice's part, above all where the spins are disordered. In our test at 300 K, MnF₂, MnO and MnTe, and NiO and Fe₂O₃ with a U, came out at 0.7 to 1.4 times their measured conductivities, but Cr₂O₃ at 3.4 times.", "The heat capacity is 2.95 MJ/(m³ K). In displacements as large as classical thermal motion's, the cubic forces are 21% of the harmonic ones. The strongest bonds set that figure, which says little of a loosely held atom. Over all the modes, most of which carry little heat, the phonons' widths are on average 9.7% of their frequencies. Four-phonon collisions make 31% of the scattering of those that carry the heat.", "Half of the heat is carried by phonons below 81 cm⁻¹, and nine tenths below 482, in a spectrum that reaches 780. Half is carried by free paths of over 1.5 nm, in modes that hold 1.9% of the heat capacity. Half is carried by phonons that are faster than 2.6 km/s, and half by those that live longer than 0.73 ps. These medians follow whichever modes still carry the heat, so more scattering can raise them.", "By frequency, in steps of 100 cm⁻¹ from zero, the shares of the heat are 55, 19, 9, 4, 3, 3 and 3%, with 3% above 700. By branch, counted from the lowest at each wavevector, the first 6 carry 14, 21, 12, 2, 2 and 2%, and the other 60 together 48%.", "These are the 8 modes with the largest shares of the heat on this mesh of 250 wavevectors, each with its number of equivalent wavevectors, its frequency, speed and lifetime, and their joint share: branch 2 at q = (1/5, 0, 0), ×2, 22 cm⁻¹, 3.5 km/s, 20 ps, 5.3%; branch 2 at q = (0, 0, 1/5), ×2, 32 cm⁻¹, 3.4 km/s, 11 ps, 5.0%; branch 1 at q = (0, 0, 1/5), ×2, 26 cm⁻¹, 2.7 km/s, 15 ps, 4.3%; branch 3 at q = (0, 0, 1/5), ×2, 51 cm⁻¹, 4.7 km/s, 4.1 ps, 3.6%; branch 2 at q = (1/5, 1/5, 1/5), ×8, 42 cm⁻¹, 2.7 km/s, 3.0 ps, 2.3%; branch 1 at q = (1/5, 0, 0), ×2, 20 cm⁻¹, 3.0 km/s, 11 ps, 2.2%; branch 3 at q = (1/5, 0, 0), ×2, 37 cm⁻¹, 5.8 km/s, 2.9 ps, 2.2%; branch 1 at q = (0, 1/5, 0), ×2, 26 cm⁻¹, 2.8 km/s, 6.5 ps, 1.9%. The modes nearest Γ also stand for the longer waves that the mesh misses, so their shares, and those of the lowest frequencies, depend on the mesh. The four-phonon rates are sampled at random, so the lifetime and share of a mode that is scattered mostly that way can be far off.", "It would be 37% higher without four-phonon scattering, the same with one isotope of each element, and the same by relaxation times, which treat every collision as resisting the flow. Tunnelling between modes gives 54% of it, or 0.73 W/(m K), which is left out of the shares of the heat above. Tunnelling isn't calculated again for any figure in grains, with one isotope or without four-phonon scattering. Our own correction for the longest sound waves, which phono3py's mesh samples poorly, gives 6% of the conductivity. In grains of 100 nm, whose walls scatter every phonon, it is 1.29 W/(m K), or 96% as much.", "At 600 K its phonons are strongly damped. Heat then also shifts their frequencies, which is left out, and can change the value by a third or more.", "A separate calculation of its harmonic spectrum, by frozen waves, found no imaginary mode at its own wavevectors.", "The remaining notes are on the crystal's structure and ground state.", "The crystal's relaxation began in space group Cmcm with 22 atoms in the primitive cell, and didn't keep that symmetry.", "The magnetic order is undecided, since the lowest states are too close to rank with confidence.", "Without a U, the gap in r²SCAN of a compound with moments on an open d shell can be several times too narrow.", "The ground state leaves out spin–orbit coupling, which is strong on Ru, and can change or remove the moments, and with them the order and any gap."]}, "run_times": {"this_property": ["Drawing of randomly displaced supercells: 2 s on 4 vCPUs (AMD EPYC).", "r²SCAN single point, 74 runs (spin-polarised): from 34 s (66 atoms, 2×2×2 k-mesh) to 4.1 min (110 atoms, 18 k-points) on 16 vCPUs, summing to 1.7 h.", "PBEsol+U single point (22 atoms, 36 k-points, spin-polarised): 50 s on 4 vCPUs (AMD EPYC).", "PBEsol+U single point, 2 runs (22 atoms, spin-polarised): 54 s (144 k-points) and 77 s (192 k-points) on 16 vCPUs (AMD EPYC).", "PBEsol+U relaxation (22 atoms, 64 k-points, spin-polarised, 7 steps): 61 s on 16 vCPUs (AMD EPYC).", "PBEsol+U single point with band energies, 2 runs (22 atoms, 144 k-points, spin-polarised): 59 s (bands at 44 k-points) and 1.7 min (bands at 251 k-points) on 16 vCPUs (AMD EPYC).", "PBEsol+U DFPT permittivity and Born charges with their ground state, with its SCF unconverged (22 atoms, 90 k-points, spin-polarised): 5.0 min on 16 vCPUs (AMD EPYC).", "PBEsol+U DFPT permittivity and Born charges with their ground state (22 atoms, 90 k-points, 384-point k-mesh for the field's response in a reduced basis, spin-polarised): 15 min on 32 vCPUs (Intel Xeon).", "phono3py and FourPhonon, phonon Boltzmann transport with three-phonon scattering and randomly sampled four-phonon processes, after a fit of force constants to given forces (22 atoms, 250 three-phonon q-points): 6.4 min on 16 vCPUs (AMD EPYC).", "Together these used 40 vCPU-hours."]}}